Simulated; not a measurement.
{"formula": "Sr4Ce3NpN8", "space_group": "R-3m", "property": "effective masses", "method": {"name": "r²SCAN without spin–orbit coupling or phonons, as the bare bands' conductivity masses, averaged over each edge's carriers at 300 K", "program": "The DFT code and BoltzTraP2 26.3.1"}, "notes": ["A carrier's mass is the harmonic mean over directions.", "The distance to the next band is the least at one k-point, among the states within 0.1 eV of the edge.", "A density-of-states mass is that of one band with both spins which would hold as many carriers.", "The moments are held in their order, which a real crystal may have lost at 300 K. Another order, even of nearly the same energy, can halve or double a heavy mass.", "The calculated cell is nearly 4 copies of a smaller one. That folds the bands, so the next band can be the same one, brought from another wavevector.", "In reality an actinide's 5f bands are much changed by spin–orbit coupling and by correlation, which are left out, so the figures for any edge that is made of them are only a rough guide.", "The remaining notes are on the crystal's structure and ground state.", "A partly filled 5f shell has several states in r²SCAN, and a calculation can end in one that is up to 0.1 eV per atom above the lowest, with another gap and another ranking of the magnetic orders.", "The ground state's moments on neptunium are the spins alone, without the orbital moments that spin–orbit coupling brings. The real moments on neptunium, and their order, may be quite different, or they may vanish.", "r²SCAN puts the filled 5f levels of neptunium too high and the empty ones too low, so the real gap may be much wider than r²SCAN's.", "The ground state's two gaps alone don't show whether spin–orbit coupling has inverted the bands.", "With spin–orbit coupling a gap in r²SCAN is usually too narrow, unless the bands are inverted, so it needn't be nearer the real one than the gap without.", "r²SCAN can choose the wrong magnetic order, or give one to a crystal that really has none."], "caution": "Some of these results are doubtful; see the notes after them.", "structure": {"cell": {"a": 7.249, "c": 17.963}, "sites": [["Sr", "3a", 0, 0, 0], ["Sr", "9e", 0.5, 0, 0], ["Ce", "9d", 0.5, 0, 0.5], ["Np", "3b", 0, 0, 0.5], ["N", "6c", 0, 0, 0.2353], ["N", "18h", 0.1638, 0.8362, 0.5688]], "relaxed_in": "r²SCAN", "starting_structure": "a calculated one from the Alexandria database"}, "values": {"electron_mass_mₑ": 3.7, "electron_masses_by_direction_mₑ": {"in the ab plane": 3.7, "along c": 3.7}, "electron_density_of_states_mass_mₑ": 4.6, "effective_density_of_conduction_states_at_300_K_per_cm3": 2.5e+20, "distance_to_the_next_conduction_band_of_its_spin_eV": 0.0, "distance_to_the_conduction_bottom_of_the_other_spin_eV": 0.06, "hole_mass_mₑ": 9.3, "hole_masses_by_direction_mₑ": {"in the ab plane": 12, "along c": 6.2}, "hole_density_of_states_mass_mₑ": 7.9, "effective_density_of_valence_states_at_300_K_per_cm3": 5.6e+20, "distance_to_the_next_valence_band_of_its_spin_eV": 0.0, "distance_to_the_valence_top_of_the_other_spin_eV": 0.97}, "ground_state": {"method": "r²SCAN", "program": "dft", "energy_above_hull_meV_per_atom": 8, "magnetic_order": "ferromagnetic"}, "notes_on_the_results": {"notes": ["Two bands of one spin meet at the conduction bottom, to within 5 meV.", "The gap of these bands, 0.47 eV, is well under HSE06's, 1.18, so their edges may be other states than the real ones, or have other shapes.", "The conduction band may be cerium's 4f, which r²SCAN misplaces."], "on_the_method": {"known_error": "We have no test on magnets or on bands as narrow as its electrons' and holes', whose masses depend strongly on the functional, and whose real carriers often hop as small polarons."}}, "run_times": {"this_property": ["r²SCAN single point with band energies, 5 runs (16 atoms, 196 k-points, spin-polarised): from 50 s (bands at 32 k-points) to 1.9 min (bands at 320 k-points) on 16 vCPUs (Intel Xeon), summing to 6.8 min.", "BoltzTraP2, band interpolation and Boltzmann transport (16 atoms, 29 bands, 332 irreducible k-points): 11 s on 4 vCPUs (Intel Xeon).", "Together these used 1.8 vCPU-hours."]}}